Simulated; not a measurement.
{"formula": "ZnP", "space_group": "Pbca", "property": "electronic permittivity and Born charges", "method": {"name": "HSE06 perturbation theory, with the ions held, on the structure from r²SCAN", "program": "dft", "known_error": "In our tests of HSE06 on 19 crystals without moments, the electronic permittivity was typically 2% from the measured one, and at worst 35% too low."}, "notes": ["The indices and the reflectance, at normal incidence, hold well below the gap and above the vibrations, and the polarisability is by Clausius and Mossotti's relation. A single permittivity is a mean over directions, and the single index and the reflectance follow from the mean electronic permittivity. The principal indices are listed lowest first, and the birefringence is their spread.", "Tensors have x along a and y in the plane of a and b, and a Born tensor is that of the atom at its site's listed position, with a row for each direction of the field.", "The structure's stability wasn't tested in HSE06."], "caution": "Some of these results are doubtful; see the notes after them.", "structure": {"cell": {"a": 5.404, "b": 6.97, "c": 7.292}, "sites": [["Zn", "8c", 0.0305, 0.1186, 0.1359], ["P", "8c", 0.1309, 0.5675, 0.9052]], "relaxed_in": "r²SCAN", "starting_structure": "a calculated one, made by putting other elements into a structure from the Materials Project or the Crystallography Open Database and relaxing it with the learned potential PET-OMat"}, "values": {"electronic_permittivity": 12.1, "refractive_index": 3.48, "principal_refractive_indices": [3.337, 3.411, 3.669], "birefringence": 0.332, "reflectance_below_the_gap": 0.306, "electronic_polarisability_Å3_per_formula_unit": 6.45, "electronic_permittivity_tensor": [[13.5, 0, 0], [0, 11.1, 0], [0, 0, 11.6]], "born_charges_e": [{"site": "Zn", "mean": 1.95, "tensor": [[2.06, -0.08, -0.14], [-0.02, 1.87, -0.13], [-0.06, -0.32, 1.9]]}, {"site": "P", "mean": -1.95, "tensor": [[-2.06, 0.31, -0.57], [0.36, -1.87, -0.29], [-0.49, -0.59, -1.9]]}]}, "ground_state": {"method": "r²SCAN", "program": "dft", "energy_above_hull_meV_per_atom": 43, "magnetic_order": "none"}, "notes_on_the_results": {"notes": ["Where the gap without exact exchange is narrow or closed, as it is here, HSE06's electronic permittivity can be far off.", "The remaining notes are on the crystal's structure and ground state.", "At its size, the gap in r²SCAN is typically 20 to 40% too narrow, by our tests, and can be under half the real one."]}, "run_times": {"this_property": ["HSE06 single point (16 atoms, 36 k-points): 35 s on 16 vCPUs (Intel Xeon).", "HSE06 DFPT permittivity and Born charges with their ground state (16 atoms, 36 k-points, further k-points of its own for the field's response): 6.2 min on 32 vCPUs (Intel Xeon).", "Together these used 3.4 vCPU-hours."]}}